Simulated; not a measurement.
{"formula": "HgAs2", "space_group": "P-3m1", "property": "relaxed structure and formation energy", "method": {"name": "r²SCAN+rVV10", "program": "our DFT code", "known_error": "On layered crystals in our tests, it missed measured formation enthalpies by 0.08 eV per atom and volumes by 1.9% on average."}, "notes": ["The values with spin–orbit coupling rest on a further run, with no atom moved. All the others leave it out. In our tests on six compounds, our DFT code and VASP differed by 0.01 eV per atom on average in the coupling's effect on the formation energy.", "The hull is built from a list of measured and predicted phases of these elements, in the same method. Most of those were relaxed by a learned potential and then loosely by DFT, which in a few left the potential's cell as it was.", "With spin–orbit coupling a gap in r²SCAN+rVV10 is usually too narrow, so it needn't be nearer the real one than the gap without."], "caution": "Some of these results are doubtful; see the notes after them.", "structure": {"cell": {"a": 3.551, "c": 7.386}, "sites": [["Hg", "1a", 0, 0, 0], ["As", "2d", "1/3", "2/3", 0.4067]], "relaxed_in": "r²SCAN+rVV10", "before_relaxation": {"source": "a calculated one from the Alexandria database", "space_group": "P-3m1", "cell": {"a": 3.608, "c": 7.93}, "sites": [["Hg", "1a", 0, 0, 0], ["As", "2d", "1/3", "2/3", 0.4118]]}}, "values": {"formation_energy_eV_per_atom": 0.037, "energy_above_hull_meV_per_atom": 37, "cohesive_energy_eV_per_atom": 2.25, "band_gap_eV": 0.23, "gap_is_direct": false, "least_direct_gap_eV": 1.09, "density_g_per_cm3": 7.22, "volume_Å3_per_atom": 26.88, "magnetic_order": "none", "formation_energy_with_spin_orbit_eV_per_atom": 0.061, "band_gap_with_spin_orbit_eV": 0.12, "least_direct_gap_with_spin_orbit_eV": 1.03, "dimensions_of_bonding": 2, "is_polar": false, "nearest_neighbours_Å": {"As–As": 2.47, "Hg–Hg": 3.55}, "neighbours": {"Hg": "6 Hg at 3.55 Å", "As": "3 As at 2.47 Å"}, "lowest_mixture_of_other_formulas": [{"formula": "As", "share_of_atoms": 0.667}, {"formula": "Hg", "share_of_atoms": 0.333}], "energy_above_that_mixture_meV_per_atom": 37}, "notes_on_the_results": {"notes": ["DFT reaches this structure both by itself and after a learned potential has taken the relaxation's first steps. No distortion of lower symmetry was looked for, except any that an order of spins or orbitals brings, so the crystal may be unstable against one.", "With a gap as narrow as this crystal's, r²SCAN+rVV10 can put the wrong valley lowest, as it does in Ge.", "The strongest bonds, judged by their lengths, form layers and single Hg atoms, and the shortest contact between those is Hg–Hg at 3.55 Å. That joins two of one kind.", "The formation energy is relative to solid Hg and grey As.", "Another structure of this formula, one built by analogy with a form of CdAs₂, in space group I4_122, is level with the crystal, and its volume is about 5% smaller.", "The relaxed crystal is itself among the listed phases, one from Alexandria.", "No moments survive from a start with parallel spins.", "The band gap is indirect, from Γ to M. The least direct gap lies at Γ.", "In r²SCAN+rVV10, a gap as narrow as this crystal's is often half the real one, or less."]}, "run_times": {"relaxation_and_ground_state": ["The learned potential PET-MAD, first guess at the structure, which DFT may not use (3 atoms): 12 s on 4 vCPUs (Intel Xeon).", "Our DFT code, r²SCAN+rVV10 single point, 7 runs (3 atoms): from 2 s (196 k-points, light settings) to 13 s (196 k-points, spin-polarised) on 4 vCPUs, summing to 52 s.", "Our DFT code, r²SCAN+rVV10 relaxation, 6 runs (3 atoms): from 17 s (144 k-points, 5 steps) to 68 s (576 k-points, 12 steps) on 4 vCPUs (AMD EPYC), summing to 3.1 min.", "Our DFT code, r²SCAN+rVV10 single point with band energies, 2 runs (3 atoms, 375 k-points): 8 s (bands at 37 k-points) and 12 s (bands at 208 k-points) on 4 vCPUs (AMD EPYC).", "Our DFT code, r²SCAN+rVV10+SOC single point with band energies (3 atoms, 196 k-points, bands at 9 k-points): 16 s on 4 vCPUs (AMD EPYC).", "Our DFT code, r²SCAN+rVV10+SOC single point with band energies (3 atoms, 196 k-points, with a search for the band edges): 13 s on 16 vCPUs (AMD EPYC).", "Together these used 23 vCPU-minutes."]}}